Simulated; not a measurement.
{"formula": "Ti", "space_group": "P6_3/mmc", "property": "dilute substitutional solute", "of": {"solute": "Sb"}, "method": {"name": "r²SCAN supercell, relaxed in a fixed cell and corrected for its strain", "program": "dft", "known_error": "In pure non-magnetic metals, plain r²SCAN missed 22 measured heats of solution by 0.13 eV on average and up to 0.5, 32 changes of volume by 0.6 Å³ and up to 3.8, with transition metals' the worst, and 18 bindings with a vacancy by 0.07 eV and up to 0.2, and all three heats at saturation were 0.3 to 0.7 eV too high."}, "notes": ["Those differ slightly, which adds to the error of any difference between the runs, and can by itself fail a check.", "One atom of Sb took the place of one of Ti in a supercell of 48 atoms that repeats every 9.3 Å, and the atoms were relaxed in the fixed cell.", "No site between the atoms was calculated. Each relaxation kept its starting symmetry, so a lower form with less would have been missed. Zero-point motion and the entropy of vibrations are left out.", "The remaining notes are on the crystal's structure and ground state.", "A real form can lie above another if it is made at high pressure or temperature. DFT can also misrank two forms, as r²SCAN puts rutile above anatase, and hcp Co above bcc."], "caution": "The crystal's structure or ground state is in some doubt; see the notes after the results.", "values": {"replaces": "Ti", "heat_of_solution_from_its_element_eV": -1.35, "heat_of_solution_at_saturation_eV": 0.42, "change_of_volume_Å3_per_solute_atom": 2.5, "strongest_binding_with_a_neighbouring_vacancy_eV": 0.31}, "structure": {"cell": {"a": 2.936, "c": 4.638}, "sites": [["Ti", "2c", "1/3", "2/3", 0.25]], "relaxed_in": "r²SCAN", "starting_structure": "a measured one from the Crystallography Open Database"}, "ground_state": {"method": "r²SCAN", "program": "dft", "energy_above_hull_meV_per_atom": 22, "magnetic_order": "none"}, "notes_on_the_results": {"notes": ["Its heat of solution is −1.35 eV, counted from rhombohedral Sb (space group R-3m), so dissolving it gives off heat. At saturation the heat is 0.42 eV, with a chemical potential, counted from the element at 0 K, of −1.77 eV for Sb, in equilibrium with solid Ti₃Sb from the Materials Project. The higher that is, the less dissolves.", "Relaxing moves the nearest atoms: 12 Ti by 0.02 Å outwards on average. By the cell's stress and the host's bulk modulus, each atom of Sb would swell the crystal by 2.5 Å³, or 15% of a mean atom's volume. No moment was put on the solute.", "Its binding energy with a vacancy of Ti at 2.87 Å is 0.31 eV, so they attract. There the Sb moves 0.05 Å towards the empty site. With other neighbours it is 0.30 eV for Ti at 2.94 Å. Each is counted from the solute and the vacancy in cells of their own, with every cell corrected for its strain.", "The remaining notes are on the crystal's structure and ground state.", "The crystal lies 22 meV per atom above another structure of this formula, one from the Materials Project in space group P6/mmm."]}, "run_times": {"this_property": ["Choice of a supercell: 3 s on 16 vCPUs (AMD EPYC).", "r²SCAN single point, 3 runs (2 atoms, 6,048 k-points): 6 to 9 s each on 4 vCPUs (AMD EPYC), summing to 24 s.", "r²SCAN single point, 7 runs: from 77 s (48 atoms, 3×3×3 k-mesh, spin-polarised) to 7.5 min (47 atoms, 252 k-points, spin-polarised) on 16 vCPUs, summing to 27 min.", "r²SCAN single point (47 atoms, 252 k-points, spin-polarised): 11 min on 32 vCPUs (AMD EPYC).", "r²SCAN relaxation in a fixed cell, 10 runs (3×3×3 k-mesh): from 29 s (48 atoms, 3 steps) to 4.8 min (47 atoms, spin-polarised, 5 steps) on 16 vCPUs (AMD EPYC), summing to 14 min.", "r²SCAN single point (47 atoms, 3×3×3 k-mesh, spin-polarised): 9.3 min on 16 vCPUs (AMD EPYC).", "Together these used 20 vCPU-hours.", "Its runs, timed or not, include those on the perfect crystal, but not any shared ones behind its elements' energies and its competing phases."]}}